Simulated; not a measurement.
{"formula": "SrY2O4", "space_group": "Pnma", "property": "doping limits", "method": {"name": "r²SCAN supercells of the charged native defects, at one k-point, corrected for their size, and set against HSE06's band edges, with the energies of some that come near setting a limit from a larger supercell of 168 atoms", "program": "VASP 6.6.1, with our DFT code for the band edges and the permittivity, and pydefect 0.10.1 for the correction", "known_error": "Where two crystals' limits differed by 0.75 eV or more, the one with the lower value had reached the higher measured carrier density in 26 of 26 p-type pairs, mostly against three oxides, and 36 of 47 n-type ones, and in wide gaps the limits can be too hopeful by 0.7 eV or more."}, "notes": ["The limits are from vacancies of Sr, Y and O; interstitial Sr, Y and O; the antisites O on Sr, O on Y, Sr on O, Y on O, Y on Sr and Sr on Y. Of the sites of O, only three were calculated. Net charges are in brackets, with any spin. With its electrons paired, each is taken at its usual charges, or, if it has none, at growing charges of both signs, up to one that is too great for it, and beyond 4 only as far as its ions' full charges lead. Unpaired electrons are tried where one of those states has a level for them. A listed state needn't be the defect's stable one anywhere in the gap, and at a high charge may include carriers that the host traps beside it. The supercell has 84 atoms, and its images lie 10.1 Å apart. There, at one mean-value k-point, away from Γ, VASP relaxed 126 defect structures with PBEsol, and then, with r²SCAN, each defect's best at each charge that it held. A relaxation stops, often at its first step in the second functional, once it is predicted to gain under 4 meV more in the first or 8 meV in the second, and that gain is counted. One that runs out of steps may have up to 50 meV left. The size correction (after Kumagai and Oba) uses a static permittivity of 17 to 22 by axis.", "A limit is the Fermi level at which the first of these native defects costs nothing, and says nothing of whether a dopant dissolves or is shallow.", "The remaining notes are on the crystal's structure and ground state.", "The gap in r²SCAN is typically 20 to 30% too narrow, by our tests."], "caution": "Some of these results are doubtful; see the notes after them.", "values": {"host_band_gap_eV": 5.31, "p_type_limit_above_valence_band_eV": 0.78, "n_type_limit_below_conduction_band_eV": 0.34, "growth_for_these_limits": "the best for each doping"}, "structure": {"cell": {"a": 10.072, "b": 3.409, "c": 11.92}, "sites": [["Sr", "4c", 0.2472, 0.25, 0.1496], ["Y", "4c", 0.0769, 0.25, 0.3879], ["Y", "4c", 0.0771, 0.25, 0.8895], ["O", "4c", 0.075, 0.25, 0.5773], ["O", "4c", 0.2886, 0.25, 0.8249], ["O", "4c", 0.3742, 0.25, 0.5199], ["O", "4c", 0.4853, 0.25, 0.2839]], "relaxed_in": "r²SCAN", "starting_structure": "a measured one from the Crystallography Open Database"}, "ground_state": {"method": "r²SCAN", "program": "our DFT code", "energy_above_hull_meV_per_atom": 0, "magnetic_order": "none"}, "notes_on_the_results": {"notes": ["Aligned by the mean electrostatic potential, HSE06's valence-band top lies 0.75 eV below r²SCAN's, and its conduction-band bottom 0.27 eV above r²SCAN's, whose gap is 4.29 eV with the supercell's settings. The chemical potentials are bounded by the crystal's competing phases, calculated in our DFT code with r²SCAN at 0 K, and by O₂ at 1000 K and 1 bar, with free energies from CODATA and the NIST-JANAF tables. Any lower form of its own formula is ignored.", "With r²SCAN, VASP also relaxed the defects that come within 0.2 eV of setting a limit in a larger supercell, of 168 atoms whose images lie 14.4 Å apart, and corrected them likewise. That changed their energies by −0.01 eV for Y on Sr (+), −0.04 eV for the O vacancy (2+), −0.02 eV for Sr on Y (−) and −0.11 eV for the Sr vacancy (2−). The results include those changes, while the structures and the other defects' energies are the first cell's. The first cell alone gave a p-type limit of 0.77 eV and an n-type limit of 0.32 eV. In our tests, doubling the cell once more moved such defects' pinning levels by 0.03 eV on average, either way, and by 0.16 at most.", "p-type limit: 0.78 eV, counted from the valence-band top into the gap. With the Fermi level there, Y on Sr (+) costs nothing. This is in the growth that favours p-type doping most, with chemical potentials, counted from the elements at 0 K, of −4.85 eV for Sr, −8.07 eV for Y and −1.10 eV for O, in equilibrium with O₂ gas at 1000 K and 1 bar and solid SrO from the Materials Project.", "In that growth, with the Fermi level at the valence-band top, the formation energies, in the order in which the donors would pin it, are −0.78 eV for Y on Sr (+), −1.25 eV for the O vacancy (2+), 1.25 eV for Sr on O (4+), 1.62 eV for interstitial Y (3+), 2.80 eV for Y on O (5+), 4.66 eV for Y on O (4+, spin 1/2), 2.74 eV for interstitial Sr (2+), 4.79 eV for Sr on O (3+, spin 1/2), 1.78 eV for the O vacancy (+, spin 1/2), 7.46 eV for Y on O (3+), 6.01 eV for interstitial Y (2+, spin 1/2), 8.85 eV for Sr on O (2+), 5.26 eV for O on Y (+, spin 1), 11.45 eV for Y on O (2+, spin 1/2) and 16.12 eV for Y on O (+, spin 1). Y on Sr (+) has 7 O at 2.34 to 2.65 Å, where Sr had 8 O at 2.61 to 2.88 Å (of which 1 O is now 3.11 Å away).", "n-type limit: 0.34 eV, counted from the conduction-band bottom into the gap. With the Fermi level there, Sr on Y (−) costs nothing. This is in the growth that favours n-type doping most, with chemical potentials, counted from the elements at 0 K, of 0.00 eV for Sr, −0.64 eV for Y and −6.03 eV for O, in equilibrium with elemental Sr and solid Y₂O₃ from the Materials Project.", "In that growth, with the Fermi level at the conduction-band bottom, the formation energies, in the order in which the acceptors would pin it, are −0.34 eV for Sr on Y (−), −0.47 eV for the Sr vacancy (2−), 0.39 eV for the Y vacancy (3−), 1.62 eV for O on Sr (4−), 0.95 eV for interstitial O (2−), 3.68 eV for O on Y (5−), 3.64 eV for O on Sr (3−, spin 1/2), 5.11 eV for O on Y (4−, spin 1/2), 4.07 eV for the Y vacancy (2−, spin 1/2), 6.76 eV for O on Y (3−), 8.37 eV for Y on O (3−), 6.14 eV for O on Sr (2−), 3.61 eV for interstitial O (−, spin 1/2), 8.22 eV for Y on O (2−, spin 1/2), 8.45 eV for Sr on O (2−), 10.28 eV for O on Y (2−, spin 1/2), 8.30 eV for Sr on O (−, spin 1/2), 8.47 eV for Y on O (−, spin 1) and 14.04 eV for O on Y (−). Where a defect costs more at a greater charge, by these energies it never takes that charge with the Fermi level in the gap. Sr on Y (−) has 6 O at 2.42 to 2.54 Å, where Y had 6 O at 2.25 to 2.33 Å.", "HSE06 often falls short in a gap this wide. DD-RSH-CAM, a hybrid whose exact exchange follows the crystal's screening in r²SCAN, puts the band edges 6.7 eV apart, by our DFT code and without spin–orbit coupling. In oxides that is often 0.5 eV or more too wide. With its edges in place of HSE06's, the same defects would give a p-type limit of 1.73 eV and an n-type limit of 0.82 eV. In our tests on four oxides and nitrides, published n-type limits lay within about 0.2 eV of DD-RSH-CAM's, and three p-type ones between the two hybrids'.", "O on Sr (2+), O on Sr (+), O on Y (3+) and O on Y (2+) are left out, since each doesn't hold that charge here, and takes electrons from the valence band or from distant atoms. Sr on O (4−) and Sr on O (3−) are left out, since each doesn't hold that charge here, and gives electrons to the conduction band or to distant atoms. Whether a defect holds a charge was tested only in PBEsol or r²SCAN, so a state that is left out might be held with the Fermi level between r²SCAN's band edge and HSE06's. One of the runs for each of O on Sr (4−) and O on Y (5−) gave no usable energy, so a cheaper form may have been missed."]}, "run_times": {"this_property": ["Our DFT code, r²SCAN single point (28 atoms, 24 k-points): 5 s on 16 vCPUs (AMD EPYC).", "Our DFT code, HSE06 single point with band energies (28 atoms, 12 k-points, bands at 5 k-points): 2.6 min on 16 vCPUs (AMD EPYC).", "Our DFT code, r²SCAN single point with band energies (28 atoms, 48 k-points, bands at 4 k-points): 25 s on 4 vCPUs (Intel Xeon 6975P-C).", "Our DFT code, r²SCAN DFPT Γ-point phonons, permittivity and Born charges with their ground state (28 atoms, 24 k-points, further k-points of its own for the field's response): 80 s on 16 vCPUs (AMD EPYC).", "pydefect, finite-size charge corrections, 167 runs: 2 to 4 s each on 4 vCPUs (Intel Xeon), summing to 5.8 min.", "Our DFT code, r²SCAN DFPT permittivity and Born charges with their ground state (28 atoms, 24 k-points, further k-points of its own for the field's response): 60 s on 4 vCPUs (Intel Xeon Platinum 8488C).", "Our DFT code, RPA@r²SCAN dielectric matrix at one q-point with its ground state (28 atoms, 3 k-points, 1,708 empty bands, 150 eV screening cutoff): 45 s on 16 vCPUs (AMD EPYC).", "Our DFT code, DD-RSH-CAM single point (28 atoms, 12 k-points): 2.2 min on 16 vCPUs (AMD EPYC).", "Our DFT code, DD-RSH-CAM's screened stand-in single point with band energies (28 atoms, 12 k-points, bands at 5 k-points): 1.7 min on 16 vCPUs (AMD EPYC 9R45).", "Its runs, timed or not, include those on the perfect crystal, and any on an element, but not those behind its hull of competing phases."]}}